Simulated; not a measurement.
{"material": "amorphous W₅₆N₃₄B₁₀", "nominal_atomic_percent": {"B": 10.0, "N": 34.0, "W": 56.0}, "how_its_cells_were_made": "The learned potential PET-MAD-S 1.6 cooled 6 melts of about 100 atoms (starting temperature 4400 to 4500 K) at 120 K/ps, with its pressure corrected to DFT's, to 45% of their starting temperature, and then to 300 K in a few ps. VASP, in r²SCAN at one k-point, without spin, then relaxed each glass's atoms and volume at 0 K. Springs keep nitrogen atoms from pairing while a cell is hot, so a real melt might lose that nitrogen as gas. So fast a quench leaves more disorder than a real glass has, and the composition may really crystallise or unmix.", "cell": "Number 6 of 6. One cell's values scatter about the glass's.", "atoms_in_the_cell": {"B": 10, "N": 34, "W": 56}, "structure": {"method": "A learned potential's quench, relaxed in r²SCAN by VASP.", "cubic_cell_side_angstrom": 10.717, "positions_angstrom": {"B": [[6.74, 0.06, 7.53], [1.16, 0.69, 2.64], [1.54, 8.6, 1.13], [4.72, 4.75, 2.84], [4.03, 6.2, 2.2], [8.09, 3.55, 7.06], [6.85, 9.32, 0.75], [7.65, 1.84, 4.0], [9.82, 8.76, 10.15], [8.85, 9.47, 3.03]], "N": [[1.95, 4.67, 3.76], [10.54, 1.87, 7.94], [3.37, 9.87, 10.02], [3.99, 1.36, 1.51], [5.2, 3.51, 5.73], [6.41, 5.78, 5.19], [1.05, 4.68, 0.52], [8.73, 9.35, 6.07], [2.2, 7.56, 0.4], [9.49, 2.55, 0.6], [1.57, 6.3, 6.15], [9.8, 5.75, 6.87], [5.69, 3.87, 2.12], [0.36, 9.95, 5.02], [3.01, 10.49, 5.39], [6.27, 8.62, 4.87], [0.4, 3.76, 6.21], [0.67, 7.31, 3.87], [10.45, 5.85, 9.33], [8.91, 6.06, 0.97], [7.04, 7.0, 2.44], [4.9, 7.57, 9.59], [8.83, 0.85, 9.86], [8.86, 6.58, 4.81], [2.3, 2.0, 4.6], [3.93, 6.89, 5.27], [7.88, 7.35, 7.82], [6.69, 5.88, 10.19], [1.58, 1.45, 10.15], [6.13, 5.35, 7.75], [4.8, 8.33, 7.06], [10.05, 4.17, 3.69], [3.92, 2.37, 9.35], [3.59, 4.8, 10.55]], "W": [[8.61, 6.79, 9.6], [2.22, 3.43, 9.74], [0.94, 2.91, 3.42], [8.5, 8.11, 1.25], [0.46, 6.95, 7.75], [10.04, 0.38, 6.43], [10.63, 0.23, 9.22], [5.69, 1.45, 8.99], [9.3, 2.97, 5.3], [4.88, 9.48, 8.76], [8.38, 1.69, 8.05], [6.58, 2.06, 6.1], [4.21, 8.9, 4.96], [7.67, 10.0, 9.63], [5.49, 6.74, 3.73], [9.52, 8.82, 7.88], [4.61, 0.3, 6.58], [7.57, 2.11, 0.12], [10.69, 5.58, 5.05], [7.44, 10.47, 4.99], [8.72, 5.68, 3.0], [1.36, 9.23, 3.31], [0.6, 2.1, 1.02], [2.1, 4.64, 7.29], [9.76, 4.45, 0.05], [7.17, 4.69, 1.05], [2.66, 4.41, 1.73], [9.92, 0.62, 3.73], [10.11, 4.08, 8.04], [5.68, 1.8, 2.67], [5.76, 7.45, 0.64], [2.47, 0.02, 0.92], [6.63, 4.06, 4.03], [7.16, 4.13, 9.04], [4.66, 5.75, 9.06], [4.74, 2.97, 0.45], [2.78, 0.69, 8.71], [1.81, 6.08, 9.88], [10.51, 9.91, 1.24], [4.74, 5.37, 6.36], [9.81, 8.38, 4.54], [2.54, 6.59, 3.9], [7.73, 0.35, 2.05], [4.02, 2.83, 7.36], [3.62, 8.41, 2.05], [6.76, 8.66, 6.89], [1.57, 8.93, 9.53], [3.42, 0.49, 3.55], [7.86, 5.59, 6.53], [3.59, 3.55, 4.45], [1.63, 2.11, 6.51], [3.05, 7.31, 7.18], [1.7, 9.86, 6.76], [6.25, 9.08, 2.86], [5.15, 10.57, 0.65], [8.88, 2.99, 2.49]]}}, "density": {"method": "The volume that VASP's r²SCAN gave after the learned potential's quench.", "known_error": "Against 31 measured amorphous metals it was 3% high on average, and its root-mean-square error in a change was 9%.", "g_per_cm3": 14.7}, "resistivity": {"method": "Calculated by the Kubo–Greenwood formula, in r²SCAN without spin, by our plane-wave PAW DFT code, at 500 eV on a shifted 3×3×3 mesh. The formula's delta function is broadened to a half-width of 0.1 eV at 1/e of its height. The conductivity is averaged over the axes. The structure is VASP's relaxed one, with no thermal motion, so the temperature enters only by the Fermi function. Spin–orbit coupling, localisation beyond the cell, and a real sample's impurities, voids and surfaces are left out.", "known_error": "It narrowly missed our bar on 93 measured amorphous metals with under 40% of Mn, Fe and Co. It was about 10% low on average, and the root-mean-square error of the logarithm was 26% (32% among films), against 53% for one constant. By a split made afterwards, the 71 that are based on transition metals give 21% against 28%, with 83% of clearly different pairs in the right order, where our bar is 85%. All ten that measure over 300 µΩ cm came out at 0.4 to 0.7 of that. Only one of the 93 held nitrogen, and none was a boride or phosphide of an early transition metal.", "cautions": ["Some of these results are doubtful; see the notes after them."], "at_300_k_microohm_cm": 255.0, "at_other_broadenings_microohm_cm": {"0.05 eV": 275.0, "0.2 eV": 237.0, "0.4 eV": 214.0}, "notes_on_the_results": {"cautions": ["In this cell, the program found no broadening at which the conductivity is level at 300 K.", "The ten checked alloys that were calculated at over 200 µΩ cm came out at 0.5 to 1.4 of their measured values, and mostly too low."]}}, "density_of_states": {"method": "Our sums over the same levels, in r²SCAN without spin, by our plane-wave PAW DFT code, each broadened by exp(−x²/s²) with s = 0.15 eV, and counting both spins.", "known_error": "It wasn't checked against measurements. A measured Sommerfeld coefficient is larger than the bare one, by the electrons' coupling to vibrations and spins.", "at_the_fermi_level_per_ev_and_atom": 0.38}, "run_times": ["r²SCAN ground state and Kubo–Greenwood sums in our DFT code (100 atoms): 117 s on 16 vCPUs (AMD EPYC)."]}